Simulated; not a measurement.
{"property": "migration barrier of a dopant or an impurity", "host": "ZrSiO4", "host_structure": "zircon-type", "guest": "C", "defect": "interstitial C", "charge": -2, "unpaired_electrons": 0, "choice_of_charge": "A rough first look in r²SCAN tried the charges +4, +2, 0 and −2. This one was taken as the lowest of those over part of the gap. It needn't be the stable one at a given Fermi level.", "definition": "The highest point of the lowest path that was found on which the guest can travel without end in at least one direction, counted from the defect's lowest form (a form is a relaxed local minimum), at a fixed charge and spin. As for diffusion in equilibrium, the path needn't pass through that form, though a guest that starts there has to get out of it first. The guest may take a host atom's site while that atom stays beside it (within 3.3 Å for the lowest form, unless the path has a lower one, and about 4.7 Å on the way, or 0.3 Å more in the larger cell). It leaves out the energy to form the defect, and any trapping at others.", "method": "Plane-wave PAW DFT in our DFT code, on the host's r²SCAN lattice, with the supercell fixed and all atoms free. Forms were relaxed from many starts and joined by climbing-image elastic bands, in r²SCAN at 420 eV, in 96 sites with one mean-value k-point. The search then went on from its low forms and hops in 324 sites with the Γ point. In all it took 135 relaxations and 73 bands in r²SCAN. r²SCAN's barrier is from single points on the deciding structures, at 520 eV with one mean-value k-point. HSE06's adds to each of those the change from r²SCAN to HSE06 in the 96-site cell, where both relaxed the forms and the bands. HSE06 had no search of its own. The barrier has no spin polarisation. Single points at 420 eV, with the searches' k-points, then tested the lowest form and the highest saddle against r²SCAN's triplet and, if that lay under 2.5 eV above, against a start with opposite spins. Warnings about magnetism can come from those. A charged cell has a uniform background, and no correction, which would nearly cancel in a barrier. There is no zero-point, thermal, spin–orbit or added dispersion term.", "known_errors": "Against measured barriers of interstitials, r²SCAN missed 13 in covalent semiconductors, mostly silicon, by 0.11 eV on average (at worst 0.75 too low); 5 of H, Li and He in TiO₂, SnO₂ and In₂O₃ by 0.42 eV on average (at worst 1.15 too low); and 10 loosely measured ones, most in nitrides, by 0.43 eV on average (at worst 1.15 too low). HSE06 did about as well. None was of a halogen or in HfO₂, ZrO₂ or Al₂O₃, and a measured barrier can include trapping or be along a harder direction. The search can miss a lower form or path. A second one, with other random starts and twice the effort, moved 3 of 97 barriers by over 0.1 eV. VASP, on the same structures, came within 0.02 eV of 18 r²SCAN barriers of closed-shell defects in hosts with a gap, on average, and 0.11 at worst.", "migration_barrier_eV": {"r2SCAN": 1.57, "HSE06": 1.77}, "r2SCAN_barrier_is_for_travel": "along [1 0 0]", "directions": {"about": "These are r²SCAN's as relaxed, and those by extent count from form A. Directions and planes are in the conventional cell, and stand for their equivalents, which together may span more dimensions than one path does. All but the lowest had a lighter search, and so are upper bounds.", "r2SCAN_barriers_by_extent_of_travel_eV": {"along [1 0 0]": 1.57, "in all three dimensions": 1.67}}, "path": {"about": "Structures and energies here are r²SCAN's as relaxed, before the final single points, and energies count from form A. A letter stands for all of a form's copies by symmetry, and a hop may be taken either way. Up to five of the lowest forms are listed, with those on the path. Other atoms than those named may lie well off their sites.", "forms": {"A": {"r2SCAN_energy_eV": 0.0, "is": "C 0.4 Å from a site of O, with a displaced O atom 1.5 Å from it. Nearest to the guest are 1 O at 1.48 Å, 1 Si at 1.75 Å and 1 Zr at 2.10 Å."}, "B": {"r2SCAN_energy_eV": 0.34, "is": "C 0.5 Å from a site of O, with a displaced O atom 1.5 Å from it. Nearest to the guest are 1 O at 1.47 Å and 1 Si at 1.79 Å."}, "C": {"r2SCAN_energy_eV": 0.63, "is": "C on a site of O, with a displaced O atom 1.4 Å from it. Nearest to the guest are 1 O at 1.45 Å and 1 Si at 1.75 Å."}, "D": {"r2SCAN_energy_eV": 1.17, "is": "C 0.7 Å from a site of O, with a displaced O atom 1.5 Å from it. Nearest to the guest are 1 O at 1.48 Å and 2 Si at 1.75 to 1.95 Å."}, "E": {"r2SCAN_energy_eV": 1.25, "is": "C on a site of O, with a displaced O atom 1.5 Å from it. Nearest to the guest are 1 O at 1.46 Å and 1 Si at 1.82 Å."}}, "hops": [{"hop": 1, "between": ["A", "C"], "largest_moves": "O by 1.6 Å and C by 0.6 Å", "r2SCAN_energies_along_it_eV": [0.0, 0.14, 0.57, 0.74, 0.91, 0.75, 0.63]}, {"hop": 2, "between": ["E", "C"], "largest_moves": "O by 1.1 Å", "r2SCAN_energies_along_it_eV": [1.25, 1.31, 1.05, 0.7, 0.63]}, {"hop": 3, "between": ["A", "A"], "largest_moves": "C by 2.5 Å, O by 1.1 Å and O by 1.1 Å", "r2SCAN_energies_along_it_eV": [0.0, 0.38, 1.31, 1.57, 1.37, 0.97, 0.24, 0.0], "is_the_highest": true}], "a_sequence_of_hops_that_repeats": [1, 2, 2, 1, 3], "at_the_highest_saddle": "Nearest to the guest are 2 Si at 1.92 Å and 2 O at 2.06 Å."}, "r2SCAN_as_relaxed_by_sites_in_the_supercell_eV": {"96": 1.53, "324": 1.57, "96, for the larger cell's form and saddle": 1.53}, "structures": {"about": "The cells are the host's r²SCAN ones. The atoms are those within 4.5 Å of the guest, in Å from it, as r²SCAN relaxed them. The saddle needn't lie beside the lowest form.", "space_group": "I4_1/amd (141)", "conventional_cell_ang": [[6.624, 0.0, 0.0], [0.0, 6.624, 0.0], [0.0, 0.0, 5.988]], "supercell_ang": [[-9.935, 9.935, 8.982], [9.935, -9.935, 8.982], [9.935, 9.935, -8.982]], "lowest_form": ["C 0.00 0.00 0.00", "O 1.40 0.10 0.46", "Si 0.30 -1.34 -1.08", "Zr 0.43 1.98 0.54", "Zr 0.42 -1.14 1.85", "O 0.48 -2.56 0.00", "O 0.30 0.87 2.55", "O -1.76 -1.39 1.64", "O -0.87 2.22 -1.48", "O -0.87 -1.52 -2.20", "O -1.73 2.15 0.93", "O 1.58 -1.29 -2.11", "O -2.89 -0.06 -0.57", "O 1.63 2.07 -1.43", "Si -2.92 -1.28 0.51", "Si 0.39 2.05 -2.47", "O 2.62 -1.53 1.69", "O 2.58 2.27 0.94", "O 0.36 0.82 -3.54", "Zr -2.87 2.05 -0.97", "O 3.80 -0.07 -0.54", "O -2.93 -2.49 -0.57", "Si 3.74 -1.30 0.53", "Zr -2.92 -1.27 -2.51", "Si -2.92 2.06 2.01", "O 0.40 -3.35 2.40", "Si 0.38 2.10 3.56", "O -2.90 0.82 -2.91", "O 0.40 3.33 2.51", "O 0.40 4.17 0.12", "Zr 0.39 -1.29 -4.01", "O -0.82 -1.26 3.96", "O -2.89 0.84 3.09", "Zr 3.69 2.04 -0.95"], "highest_saddle": ["C 0.00 0.00 0.00", "Si 1.36 -1.14 0.73", "Si -1.36 -1.14 -0.73", "O 1.99 -0.09 -0.52", "O -1.99 -0.09 0.52", "O 0.40 -1.58 2.04", "O -0.40 -1.58 -2.04", "Zr 1.54 1.98 -0.74", "Zr -1.54 1.98 0.74", "O -0.46 2.41 -1.24", "O 0.45 2.41 1.24", "O 1.56 -2.45 -0.31", "O -1.56 -2.45 0.31", "Zr 1.68 -1.28 -2.30", "Zr -1.68 -1.28 2.30", "O 1.56 0.83 -2.72", "O -1.56 0.83 2.72", "O 2.72 -1.13 1.79", "O -2.72 -1.13 -1.79", "Si 1.66 2.12 2.27", "Si -1.66 2.12 -2.27", "O 2.86 2.01 1.18", "O -2.86 2.01 -1.18", "O 1.56 0.88 3.31", "O -1.56 0.88 -3.31", "Zr 1.61 -1.27 3.72", "Zr -1.61 -1.27 -3.72", "O 3.72 2.07 -1.18", "O -3.72 2.07 1.18", "O -0.46 -1.26 4.25", "O 0.46 -1.26 -4.25", "O 3.80 -1.34 -1.90", "O -3.81 -1.34 1.90"]}, "warnings_in_any_run_including_those_set_aside": {"cutoff_below_recommended": "The cutoff of 420 eV is below the recommended 500 eV.", "changed_orbitals": "An atom's p, d or f electrons moved to other orbitals or atoms between two SCF runs.", "neb_electronic_states": "The barrier may be based on energies from two different electronic states.", "neb_end_point": "The last end point is at least 1.144 eV higher than another geometry on the same side of the energy maximum, so the barrier from this end point is underestimated.", "lost_moment": "An atom or the cell lost its initial magnetic moment."}, "run_times": ["a first look at one charge, with several r²SCAN relaxations side by side, in our DFT code (97 atoms): 387 s on 16 vCPUs (AMD EPYC).", "a stretch of the search, which is many r²SCAN relaxations and elastic bands, in our DFT code, 4 runs (97 to 325 atoms): 3,102 to 6,790 s each on 16 vCPUs (AMD EPYC).", "r²SCAN single point, in our DFT code, 2 runs (97 atoms): 17 to 19 s each on 16 vCPUs (AMD EPYC).", "r²SCAN single point, at the higher cutoff and on the finer mesh, in our DFT code, 3 runs (325 atoms): 87 to 104 s each on 16 vCPUs (AMD EPYC).", "relaxations in r²SCAN and then in HSE06, in our DFT code (97 atoms): 82 s on 16 vCPUs (AMD EPYC).", "elastic bands in r²SCAN and then in HSE06, with their ends' relaxations, in our DFT code, 2 runs (97 atoms): 493 to 723 s each on 16 vCPUs (AMD EPYC).", "HSE06 single point, in our DFT code (97 atoms): 56 s on 16 vCPUs (AMD EPYC).", "r²SCAN single points that test a closed shell against spin-polarised states, in our DFT code (325 atoms): 374 s on 16 vCPUs (AMD EPYC).", "r²SCAN and HSE06 single points that test a closed shell against spin-polarised states, in our DFT code, 2 runs (97 atoms): 191 to 197 s each on 16 vCPUs (AMD EPYC)."]}